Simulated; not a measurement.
{"formula": "Tl2Hg3Te4", "space_group": "C2/c", "property": "Bader charges", "method": {"name": "r²SCAN+rVV10, with Bader's analysis of the density", "program": "our DFT code", "known_error": "In our tests on over 100 crystals, our DFT code's and VASP's mean charges of an element differed by 0.01 e in the median, and by about 0.3 e at most, in perchlorates, where our DFT code's match a calculation with all the electrons."}, "notes": ["A Bader charge is not an oxidation state: in a salt it's usually smaller, and in an alloy it also counts how the atoms share the space.", "Our own script averages the atoms' charges, and gives any maximum of the density on a bond between two like atoms of a non-metal or metalloid to those atoms.", "The values leave out spin–orbit coupling.", "The remaining notes are on the crystal's structure and ground state.", "Without spin–orbit coupling, a narrow gap in r²SCAN+rVV10 of a compound of Sb, Te, Hg or Tl can be too wide as well as too narrow.", "With spin–orbit coupling a gap in r²SCAN+rVV10 is usually too narrow, so it needn't be nearer the real one than the gap without."], "caution": "The crystal's structure or ground state is in some doubt; see the notes after the results.", "structure": {"cell": {"a": 12.718, "b": 7.432, "c": 13.809, "beta": 117.38}, "sites": [["Tl", "8f", 0.1561, 0.0887, 0.0424], ["Hg", "4e", 0, 0.1399, 0.25], ["Hg", "8f", 0.0571, 0.3749, 0.6521], ["Te", "8f", 0.1064, 0.3658, 0.4368], ["Te", "8f", 0.1872, 0.0964, 0.7698]], "relaxed_in": "r²SCAN+rVV10", "starting_structure": "a measured one from the Crystallography Open Database"}, "values": {"mean_charges_e": {"Tl": 0.46, "Hg": 0.12, "Te": -0.32}, "mean_basin_volumes_Å3": {"Tl": 31.1, "Hg": 27.1, "Te": 36.6}}, "ground_state": {"method": "r²SCAN+rVV10", "program": "our DFT code", "energy_above_hull_meV_per_atom": 0, "magnetic_order": "none"}, "notes_on_the_results": {"notes": ["The remaining notes are on the crystal's structure and ground state.", "The ground state's band edges weren't searched for again with spin–orbit coupling, so its gap with that may be too wide."]}, "run_times": {"this_property": ["Our DFT code, r²SCAN+rVV10 single point with Bader charges (18 atoms, 60 k-points): 23 s on 16 vCPUs (AMD EPYC)."]}}